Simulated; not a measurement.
{"material": "amorphous B₅₃Mg₃₁Si₁₆ oxynitride with 17% N", "family": "silicate glasses and oxynitrides", "design": {"base": "B", "second": "Mg", "second_percent": 31, "third": "Si", "third_percent": 16, "fourth": null, "fourth_percent": 0, "nitrogen": 17}, "nominal_atomic_percent": {"B": 22.91, "Mg": 13.4, "N": 9.65, "O": 47.12, "Si": 6.92}, "method": "One cell of this glass, which learned potentials quenched from the melt and DFT then relaxed. One cell's values scatter about the glass's. Springs kept the hot anions from pairing. So fast a quench leaves more disorder than a real glass has, and the composition may really crystallise or unmix. VASP then calculated the cells in r²SCAN+rVV10 at one k-point, without spin. A cell counts as relaxed if no force is over 0.15 eV/Å. A learned potential proposes how the ions follow a strain or a field, and directions in which it slides are pinned. That can leave one cell's modulus a fifth too high. The moduli are Voigt's averages, an upper bound. Neighbours are counted within 1.32 times the cation's usual distance to its three nearest anions, and their means are over the cations. The mean bond length averages each kind of bond's median. The formation energy is from the elements' crystals and molecules, whose runs had their own cutoff and k-meshes, with no correction. The electrons' responses are plain r²SCAN's. The spectrum is of independent electrons on a finer mesh, with the empty bands raised by HSE06's shift. Tauc's line is fitted where α is 30,000 to 200,000 per cm, and no gap is given where it ends well below the cells' lowest transitions. The index is at 633 nm, from ε∞ in a finite field, with that spectrum's dispersion.", "check_against_measurements": {"summary": "Against measurements on dense films and bulk glasses of oxides and oxynitrides, this method's mean error, and its root-mean-square error in a change, were: density 1% low and 5% (45 cases); Young's modulus 18% low and 21% (29 cases); index 1% high and 3% (34 cases); dielectric constant κ 3% low and 37% (76 cases); Tauc gap 13% low and 23% (31 cases, and 1 with no value). Over amorphous materials of all sorts, they were 1% high and 2% for 50 bond lengths, and 1% high and 13% for 53 coordination numbers. No formation energy or thermal conductivity was compared.", "properties": {"density": {"bar": "met", "least_change_taken_as_resolved": "12%"}, "Young's modulus": {"bar": "missed, with an error in a change of 21% (23% among films), against a bar of 11% and 64% for predicting no change", "least_change_taken_as_resolved": "26%"}, "refractive index": {"bar": "missed, with an error in a change of 4.1% among films, against a bar of 3.5% and 19% for predicting no change", "least_change_taken_as_resolved": "7%"}, "dielectric constant κ": {"bar": "missed, with an error in a change of 37% (45% among films), against a bar of 15% and 90% for predicting no change", "least_change_taken_as_resolved": "57%"}, "Tauc gap": {"bar": "missed, with an error in a change of 23%, against a bar of 9% and 39% for predicting no change", "least_change_taken_as_resolved": "26%"}, "mean bond length": {"bar": "missed, with an error in a change of 2.7% among films, against a bar of 2% and 22% for predicting no change", "least_change_taken_as_resolved": "4%"}, "mean coordination number": {"bar": "missed, with an error in a change of 13% (15% among films), against a bar of 10% and 69% for predicting no change", "least_change_taken_as_resolved": "17%"}}}, "atoms_in_the_cell": {"B": 24, "Mg": 14, "N": 10, "O": 49, "Si": 7}, "density_g_per_cm3": 2.514, "mean_coordination": 3.822, "mean_bond_length_angstrom": 1.724, "formation_energy_ev_per_atom": -2.414, "static_dielectric_constant": 7.249, "refractive_index": 1.637, "tauc_gap_ev": 5.819, "electronic_dielectric_constant": 2.637, "hse06_gap_between_levels_at_gamma_ev": 5.028, "failures": ["It gave no elastic constants. They came out unstable, which this method's noise can cause."], "structure_from_the_learned_potential": {"cubic_cell_side_angstrom": 10.47, "positions_angstrom": {"B": [[4.948, 1.166, 7.948], [6.277, 5.112, 8.99], [7.741, 6.832, 7.939], [7.401, 4.918, 6.145], [9.08, 7.721, 0.604], [8.446, 8.476, 4.203], [6.982, 10.288, 4.165], [6.769, 10.025, 1.733], [4.188, 5.517, 7.987], [0.246, 2.13, 6.906], [1.583, 5.598, 9.444], [8.479, 3.429, 0.32], [2.517, 7.95, 9.65], [6.271, 5.343, 4.13], [10.383, 2.589, 4.088], [2.312, 3.046, 4.553], [0.833, 7.923, 4.766], [3.282, 10.356, 2.548], [4.374, 5.899, 2.813], [6.634, 0.274, 9.698], [10.106, 8.031, 2.725], [1.67, 1.751, 2.486], [0.587, 0.97, 0.346], [5.952, 3.179, 10.348]], "Mg": [[1.342, 10.381, 8.298], [5.301, 2.093, 5.024], [3.58, 0.159, 9.979], [7.138, 2.51, 2.667], [0.837, 3.806, 1.347], [7.644, 2.418, 8.052], [9.585, 4.716, 8.159], [3.005, 3.07, 9.283], [7.012, 6.922, 2.076], [4.412, 8.22, 1.518], [0.232, 7.772, 7.623], [9.892, 10.395, 5.828], [1.819, 4.827, 6.728], [9.145, 5.318, 2.705]], "N": [[8.902, 7.497, 3.422], [8.149, 3.989, 6.661], [3.84, 9.228, 3.172], [6.568, 5.78, 5.535], [3.506, 1.205, 7.958], [7.995, 9.545, 4.845], [4.657, 2.79, 0.137], [3.275, 2.317, 5.265], [1.098, 1.033, 6.622], [1.239, 2.592, 3.652]], "O": [[0.369, 8.619, 5.792], [7.217, 5.159, 3.205], [6.671, 7.578, 7.447], [5.195, 2.449, 2.896], [6.406, 8.75, 1.78], [6.302, 3.733, 9.085], [0.555, 1.704, 1.5], [10.104, 8.259, 1.379], [0.512, 3.414, 7.209], [5.142, 8.104, 5.241], [1.681, 0.892, 10.004], [5.408, 0.398, 9.132], [8.865, 3.334, 9.503], [1.793, 8.526, 8.653], [3.334, 4.505, 7.945], [3.387, 10.107, 5.788], [4.248, 6.401, 6.923], [2.251, 4.453, 4.79], [7.099, 3.075, 0.699], [2.349, 6.608, 9.998], [7.458, 5.753, 8.81], [4.93, 5.262, 3.906], [0.755, 8.32, 3.435], [9.246, 1.792, 6.746], [5.729, 0.075, 4.705], [3.027, 6.103, 2.82], [7.207, 2.523, 4.665], [2.107, 0.457, 2.853], [7.754, 0.338, 8.9], [9.207, 3.754, 1.416], [5.864, 1.737, 7.156], [0.863, 5.852, 8.264], [9.676, 3.746, 4.509], [9.564, 1.524, 4.378], [8.992, 6.833, 7.526], [9.867, 0.387, 10.436], [1.539, 4.361, 10.045], [6.812, 0.262, 0.561], [1.396, 6.667, 4.983], [9.932, 9.685, 8.017], [4.027, 0.516, 1.462], [7.169, 0.315, 2.836], [8.654, 8.503, 9.996], [3.431, 8.691, 10.36], [2.676, 2.669, 1.832], [5.093, 5.761, 9.012], [0.625, 5.326, 2.685], [5.125, 6.443, 1.848], [8.516, 6.55, 0.922]], "Si": [[9.107, 9.936, 9.354], [4.409, 9.467, 4.7], [4.224, 2.196, 1.653], [5.621, 7.049, 6.328], [8.628, 2.749, 5.403], [2.804, 1.118, 6.35], [1.778, 5.642, 3.738]]}}, "structure_relaxed_by_dft": {"cubic_cell_side_angstrom": 10.435, "positions_angstrom": {"B": [[4.914, 1.158, 7.917], [6.291, 5.107, 8.992], [7.742, 6.845, 7.919], [7.382, 4.917, 6.154], [9.034, 7.667, 0.55], [8.436, 8.445, 4.188], [6.959, 10.258, 4.163], [6.76, 9.975, 1.731], [4.18, 5.521, 8.031], [0.24, 2.125, 6.879], [1.581, 5.576, 9.407], [8.466, 3.405, 0.335], [2.517, 7.923, 9.623], [6.232, 5.311, 4.156], [10.332, 2.598, 4.056], [2.297, 3.057, 4.547], [0.859, 7.967, 4.704], [3.275, 10.293, 2.54], [4.372, 5.846, 2.783], [6.601, 0.262, 9.657], [10.078, 8.017, 2.663], [1.651, 1.728, 2.501], [0.57, 0.958, 0.351], [5.933, 3.164, 10.316]], "Mg": [[1.341, 10.355, 8.262], [5.274, 2.112, 5.024], [3.56, 0.148, 9.947], [7.095, 2.489, 2.672], [0.831, 3.796, 1.351], [7.618, 2.403, 8.021], [9.566, 4.701, 8.141], [2.961, 3.036, 9.281], [7.015, 6.861, 2.064], [4.436, 8.159, 1.497], [0.257, 7.749, 7.552], [9.822, 10.365, 5.83], [1.861, 4.782, 6.723], [9.126, 5.252, 2.784]], "N": [[8.897, 7.478, 3.385], [8.133, 3.978, 6.649], [3.841, 9.169, 3.152], [6.509, 5.759, 5.562], [3.474, 1.191, 7.927], [7.974, 9.513, 4.83], [4.639, 2.777, 0.137], [3.262, 2.347, 5.269], [1.083, 1.036, 6.58], [1.232, 2.582, 3.657]], "O": [[0.382, 8.639, 5.741], [7.199, 5.141, 3.243], [6.655, 7.585, 7.452], [5.159, 2.443, 2.896], [6.41, 8.692, 1.785], [6.302, 3.724, 9.061], [0.527, 1.665, 1.522], [10.072, 8.209, 1.308], [0.506, 3.413, 7.175], [5.123, 8.076, 5.242], [1.674, 0.902, 9.976], [5.373, 0.372, 9.096], [8.858, 3.304, 9.481], [1.786, 8.5, 8.627], [3.344, 4.485, 7.975], [3.359, 10.075, 5.756], [4.215, 6.425, 6.977], [2.225, 4.467, 4.777], [7.079, 3.052, 0.714], [2.354, 6.577, 9.969], [7.471, 5.742, 8.776], [4.893, 5.224, 3.907], [0.754, 8.352, 3.37], [9.197, 1.783, 6.718], [5.7, 0.083, 4.697], [3.027, 6.064, 2.763], [7.16, 2.529, 4.659], [2.114, 0.443, 2.864], [7.72, 0.357, 8.849], [9.188, 3.734, 1.437], [5.835, 1.739, 7.131], [0.876, 5.838, 8.217], [9.623, 3.767, 4.478], [9.504, 1.537, 4.342], [8.98, 6.823, 7.459], [9.825, 0.365, 10.386], [1.505, 4.341, 10.011], [6.794, 0.231, 0.55], [1.437, 6.715, 4.922], [9.898, 9.658, 7.96], [4.015, 0.506, 1.452], [7.144, 0.319, 2.828], [8.589, 8.463, 9.915], [3.433, 8.658, 10.335], [2.643, 2.658, 1.812], [5.108, 5.758, 9.04], [0.621, 5.323, 2.671], [5.141, 6.376, 1.821], [8.483, 6.493, 0.878]], "Si": [[9.06, 9.897, 9.291], [4.392, 9.428, 4.685], [4.194, 2.186, 1.649], [5.592, 7.041, 6.347], [8.586, 2.756, 5.39], [2.785, 1.118, 6.315], [1.784, 5.653, 3.708]]}}, "run_times": ["melt and quench on the learned potential PET-MAD-S 1.6 (with VASP's single points, to correct its pressure), 6 runs (100 to 104 atoms): 6,019 to 6,120 s each on 4 vCPUs (AMD EPYC).", "r²SCAN+rVV10 relaxation in VASP, 6 runs (100 to 104 atoms): 202 to 439 s each on 16 vCPUs (AMD EPYC, Intel Xeon).", "r²SCAN response to a field in VASP, 4 runs (100 to 104 atoms): 467 to 1,201 s each on 16 vCPUs (AMD EPYC, Intel Xeon).", "r²SCAN+rVV10 force constants in VASP, 4 runs (100 to 104 atoms): 409 to 712 s each on 16 vCPUs (AMD EPYC, Intel Xeon).", "r²SCAN+rVV10 elastic constants in VASP, 5 runs (100 to 104 atoms): 511 to 758 s each on 16 vCPUs (AMD EPYC, Intel Xeon).", "HSE06 levels in VASP, 4 runs (100 to 104 atoms): 110 to 130 s each on 16 vCPUs (AMD EPYC).", "r²SCAN optical spectrum in VASP, 4 runs (100 to 104 atoms): 399 to 550 s each on 16 vCPUs (AMD EPYC, Intel Xeon).", "r²SCAN+rVV10 elastic constants in VASP, with no result: 673 s on 16 vCPUs (Intel Xeon)."]}